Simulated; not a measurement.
{"formula": "C16H11BrN2O3", "space_group": "P-1", "property": "band gap", "method": {"name": "HSE06, without phonons or spin–orbit coupling, but for the values that name the coupling", "program": "dft", "known_error": ""}, "notes": ["Coordinates of k are in the reciprocal axes of the conventional cell."], "structure": {"cell": {"a": 8.518, "b": 9.781, "c": 9.833, "alpha": 112.76, "beta": 108.04, "gamma": 101.73}, "sites": [["C", "2i", 0.0356, 0.1062, 0.2096], ["C", "2i", 0.0525, 0.2611, 0.5865], ["C", "2i", 0.0561, 0.5162, 0.3425], ["C", "2i", 0.0814, 0.8593, 0.152], ["C", "2i", 0.0942, 0.4247, 0.6766], ["C", "2i", 0.0992, 0.2247, 0.9275], ["C", "2i", 0.1064, 0.2763, 0.2832], ["C", "2i", 0.1482, 0.9794, 0.8681], ["C", "2i", 0.1583, 0.0265, 0.2177], ["C", "2i", 0.185, 0.1978, 0.5991], ["C", "2i", 0.2155, 0.1428, 0.9384], ["C", "2i", 0.2712, 0.5244, 0.78], ["C", "2i", 0.3396, 0.1233, 0.2836], ["C", "2i", 0.3616, 0.2977, 0.7008], ["C", "2i", 0.3907, 0.2857, 0.3508], ["C", "2i", 0.4036, 0.4604, 0.7911], ["H", "2i", 0.0854, 0.816, 0.4952], ["H", "2i", 0.1325, 0.5445, 0.2792], ["H", "2i", 0.1483, 0.5715, 0.4715], ["H", "2i", 0.1477, 0.3526, 0.9738], ["H", "2i", 0.1513, 0.0708, 0.5271], ["H", "2i", 0.236, 0.9138, 0.8732], ["H", "2i", 0.3047, 0.6514, 0.8511], ["H", "2i", 0.3576, 0.2076, 0.9986], ["H", "2i", 0.466, 0.2497, 0.7076], ["H", "2i", 0.4585, 0.4627, 0.1297], ["H", "2i", 0.4706, 0.639, 0.5958], ["O", "2i", 0.0129, 0.6537, 0.7237], ["O", "2i", 0.1637, 0.6401, 0.0749], ["O", "2i", 0.292, 0.8221, 0.3303], ["N", "2i", 0.189, 0.768, 0.187], ["N", "2i", 0.2759, 0.3627, 0.3543], ["Br", "2i", 0.4835, 0.9611, 0.7433]], "relaxed_in": "r²SCAN+rVV10", "starting_structure": "a measured one from the Crystallography Open Database"}, "values": {"band_gap_eV": 2.85, "gap_type": "indirect", "valence_top_at": "zone-boundary point k = (0.5, −0.5, 0)", "conduction_bottom_at": "zone-boundary point k = (0, 0.5, −0.5)", "least_direct_gap_eV": 2.88, "least_direct_gap_at": "zone-boundary point k = (0.5, −0.5, 0)", "band_gap_with_spin_orbit_eV": 2.85}, "ground_state": {"method": "r²SCAN+rVV10", "program": "dft", "energy_above_hull_meV_per_atom": 383, "band_gap_eV": 2.03, "magnetic_order": "none"}, "notes_on_the_results": {"notes": ["Spin–orbit coupling doesn't change the gap in r²SCAN on this structure, and so is taken not to change HSE06's."]}, "run_times": {"this_property": ["HSE06 single point with band energies (66 atoms, 18 k-points, bands at 6 k-points): 46 s on 32 vCPUs (Intel Xeon).", "r²SCAN single point, 2 runs (66 atoms): 8 s (18 k-points) and 30 s (80 k-points) on 16 vCPUs (AMD EPYC).", "r²SCAN single point with band energies, 3 runs (66 atoms, 18 k-points): from 23 s (bands at 15 k-points) to 37 s (bands at 77 k-points) on 16 vCPUs (Intel Xeon), summing to 92 s.", "r²SCAN+SOC single point with band energies (66 atoms, 18 k-points, with a search for the band edges over many further k-points): 44 s on 16 vCPUs (Intel Xeon).", "Together these used 71 vCPU-minutes.", "Of these, the runs added for a study of the band edges with spin–orbit coupling (methods run: r²SCAN, r²SCAN+SOC) used 46 vCPU-minutes.", "A calculation may also rest on runs that weren't added for it."]}}